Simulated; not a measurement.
{"formula": "Ag2AuAl", "space_group": "I4/mmm", "property": "orbital make-up of the electronic states", "method": {"name": "r²SCAN, with Löwdin's projections of the states", "program": "our DFT code", "known_error": "In our tests on 61 crystals, our DFT code and VASP agreed within 0.05 eV on a centre and 1 point on a share nine times in ten, but another choice of orbitals often changes a share by 10 to 60% of itself, and typically moves a centre by 0.1 eV, or by 0.3 for an early metal's d and 0.7 for a metal's p."}, "notes": ["Our DFT code projects the states on free atoms' orbitals, made orthogonal by Löwdin's method, and our own script averages over energy, so counts and shares are approximate.", "A shell's centre is the mean energy of the middle 80% of its filled states, over all its element's atoms, and its marks are the means around their 10% and 90% points. Its count includes its share of the bonds, so a formally empty shell has one too.", "Energies are from the Fermi level, and states are counted down to −12 eV, or −17 for Al 3p. A shell may have gaps between its marks, so its centre is a mean and needn't be a level. Weight in a distant band can pull a mark far out, and the centre too.", "Densities of states are of both spins, and are converged to about 5%, except beside narrow peaks and in dips. Those at the Fermi level are averaged over about 0.1 eV, so beside a steep edge they take in its tail.", "These states are calculated without spin–orbit coupling, which would split Au 5d."], "caution": "Some of these results are doubtful; see the notes after them.", "structure": {"cell": {"a": 3.912, "c": 8.692}, "sites": [["Ag", "4d", 0, 0.5, 0.25], ["Au", "2a", 0, 0, 0], ["Al", "2b", 0, 0, 0.5]], "relaxed_in": "r²SCAN", "starting_structure": "a calculated one from the Alexandria database"}, "values": {"filled_shells": {"Ag 4d": {"electrons_per_atom": 9.8, "centre_eV": -5.15, "lower_mark_eV": -6.7, "upper_mark_eV": -3.6}, "Au 5d": {"electrons_per_atom": 9.7, "centre_eV": -5.12, "lower_mark_eV": -6.6, "upper_mark_eV": -3.4}, "Al 3p": {"electrons_per_atom": 2.5, "centre_eV": -3.94, "lower_mark_eV": -7.3, "upper_mark_eV": -0.6}}, "states_at_the_fermi_level_per_eV_per_atom": 0.25, "mean_states_per_eV_per_atom_in_ranges_from_the_fermi_level": {"−1.5 to 0 eV": 0.29, "−0.3 to 0 eV": 0.27, "0 to 0.3 eV": 0.23, "0 to 1.5 eV": 0.24}, "shares_at_the_fermi_level_percent": {"Al 3p": 39, "Ag 4d": 9, "Au 5d": 5, "the rest": 47}, "states_at_the_fermi_level_per_eV_per_atom_of_its_element": {"Ag 4d": 0.047, "Au 5d": 0.053, "Al 3p": 0.39}}, "ground_state": {"method": "r²SCAN", "program": "our DFT code", "energy_above_hull_meV_per_atom": 70, "magnetic_order": "none"}, "notes_on_the_results": {"notes": ["Within 1.5 eV of the Fermi level the density of states, per eV and atom and averaged over about 0.1 eV, is highest (0.31) at −0.55 eV. Within 1.5 eV of the Fermi level it is lowest (0.18) at +0.60 eV.", "The rest of the states lies in shells that aren't named, such as most elements' outer s, or in no orbital, as between the atoms. At the Fermi level it is so large that the named shells are a poor description. Most metals' empty p shells aren't projected on, so their neighbours' counts and shares take in part of that weight."]}, "run_times": {"this_property": ["Our DFT code, r²SCAN single point with density of states (4 atoms, 10×10×10 k-mesh, 18×18×18 k-mesh for the density of states): 23 s on 4 vCPUs (Intel Xeon)."]}}